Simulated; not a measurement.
{"formula": "CsLuFeSe3", "space_group": "P2_1/m", "property": "relaxed structure and formation energy", "method": {"name": "r²SCAN+rVV10", "program": "dft"}, "notes": ["A learned potential took the relaxation's first steps, and DFT finished it. No distortion of lower symmetry was looked for, except any that an order of spins or orbitals brings, so the crystal may be unstable against one.", "The hull is built from a list of measured and predicted phases of these elements, in the same method. Most of those were relaxed by a learned potential and then loosely by DFT, which in a few left the potential's cell as it was.", "In our tests the cohesive energies of 22 transition metals missed by 0.4 eV per atom on average, and a compound carries its elements' errors in proportion.", "A label such as Se1 counts that element's sites, in the structure's order.", "Our list of phases has no other structure of this formula, so none was compared.", "Its gap is called direct or indirect in the zone of the magnetic cell, which is twice as large as the crystal's primitive cell and folds its bands.", "r²SCAN's large moments can open a gap in a chalcogenide or pnictide of Fe, Co or Ni that is really a metal, as FeSe is, though a real gap may also be over twice as wide.", "r²SCAN+rVV10 can choose the wrong magnetic order, or give one to a crystal that really has none.", "r²SCAN puts the magnetic metals Cr, Fe and Co too low in energy beside many of their compounds, so this crystal's energy above the hull may be too high."], "structure": {"cell": {"a": 9.677, "b": 4.02, "c": 9.96, "beta": 112.84}, "sites": [["Cs", "2e", 0.2148, 0.25, 0.2393], ["Lu", "2e", 0.6648, 0.25, 0.1422], ["Fe", "2e", 0.0706, 0.25, 0.589], ["Se", "2e", 0.1259, 0.25, 0.8478], ["Se", "2e", 0.5268, 0.25, 0.8434], ["Se", "2e", 0.7955, 0.25, 0.4569]], "relaxed_in": "r²SCAN+rVV10", "before_relaxation": {"source": "a calculated one from the Open Quantum Materials Database", "space_group": "P2_1/m", "cell": {"a": 9.677, "b": 4.056, "c": 10.19, "beta": 113.49}, "sites": [["Cs", "2e", 0.2202, 0.25, 0.2453], ["Lu", "2e", 0.6665, 0.25, 0.1429], ["Fe", "2e", 0.0729, 0.25, 0.5889], ["Se", "2e", 0.1227, 0.25, 0.8427], ["Se", "2e", 0.528, 0.25, 0.8471], ["Se", "2e", 0.7969, 0.25, 0.4537]]}}, "values": {"formation_energy_eV_per_atom": -1.446, "energy_above_hull_meV_per_atom": 30, "cohesive_energy_eV_per_atom": 4.51, "band_gap_eV": 0.36, "gap_is_direct": false, "least_direct_gap_eV": 0.46, "density_g_per_cm3": 5.59, "volume_Å3_per_atom": 29.76, "magnetic_order": "antiferromagnetic", "kind_of_order_is_decided_in_this_method": true, "net_moment_μB_per_formula_unit": 0.0, "dimensions_of_bonding": 3, "is_polar": false, "nearest_neighbours_Å": {"Fe–Se": 2.42, "Lu–Se": 2.75, "Cs–Se": 3.55}, "neighbours": {"Cs": "7 Se (2 at 3.55, 1 at 3.65 and 4 at 3.67 Å)", "Lu": "6 Se at 2.75 to 2.89 Å [LuSe₆ octahedron, angles 87 to 94°]", "Fe": "4 Se (1 at 2.42, 1 at 2.47 and 2 at 2.53 Å) and 2 Fe at 2.68 Å [FeSe₄ tetrahedron, angles 105 to 115°]", "Se1": "1 Fe at 2.42 Å, 2 Lu at 2.83 Å and 3 Cs (1 at 3.65 and 2 at 3.67 Å)", "Se2": "3 Lu (1 at 2.75 and 2 at 2.78 Å) and 2 Cs at 3.55 Å", "Se3": "3 Fe (1 at 2.47 and 2 at 2.53 Å), 1 Lu at 2.89 Å and 2 Cs at 3.67 Å"}, "shortest_distances_of_other_pairs_Å": {"Lu–Fe": 3.53, "Lu–Lu": 3.9}, "lowest_mixture_of_other_formulas": [{"formula": "CsFe2Se3", "space_group": "Cmcm", "share_of_atoms": 0.4, "formation_energy_eV_per_atom": -0.821, "structure_is_from": "the Materials Project"}, {"formula": "CsLu3Se5", "space_group": "Pnma", "share_of_atoms": 0.3, "formation_energy_eV_per_atom": -2.071, "structure_is_by_analogy": true}, {"formula": "CsLuSe2", "space_group": "P6_3/mmc", "share_of_atoms": 0.267, "formation_energy_eV_per_atom": -1.973, "structure_is_by_analogy": true}, {"formula": "Fe", "share_of_atoms": 0.033}], "energy_above_that_mixture_meV_per_atom": 30}, "notes_on_the_results": {"notes": ["Through its 6 Se, Lu shares edges with 4 Lu and 2 Fe, and a corner with 1 Fe. Through its 4 Se, Fe shares edges with 2 Lu and 2 Fe, and corners with 1 Lu and 2 Fe (Fe–Se–Fe 105°). That count leaves out Cs.", "The formation energy is relative to bcc Cs, hcp Lu (ferromagnetic in r²SCAN+rVV10, unlike the real metal; the moments lower that metal by about 25 meV per Lu atom), ferromagnetic bcc Fe and trigonal Se.", "The relaxed crystal is itself among the listed phases, one from OQMD."], "on_the_method": {"known_error": "On compounds with a large volume per atom in our tests, it missed measured formation enthalpies by 0.06 eV per atom and volumes by 1.7% on average. Its competing phases and elements may have used any of our builds. Put on one zero, their energies agreed within 0.13 meV per atom in nine of ten, but about one magnetic run in fifty ended in another state."}}, "run_times": {"relaxation_and_ground_state": ["The learned potential PET-OMat, first guess at the structure, which DFT may not use (12 atoms): 7 s on 4 vCPUs (AMD EPYC).", "r²SCAN+rVV10 single point, 2 runs (12 atoms): 16 s (63 k-points, light settings) and 35 s (32 k-points, spin-polarised) on 4 vCPUs (Intel Xeon).", "r²SCAN+rVV10 single point, 18 runs (spin-polarised): from 7 s (12 atoms, 60 k-points, light settings) to 2.9 min (24 atoms, 60 k-points) on 16 vCPUs (Intel Xeon), summing to 8.0 min.", "r²SCAN+rVV10 relaxation, 2 runs (spin-polarised): 20 s (12 atoms, 63 k-points, 5 steps) and 75 s (24 atoms, 30 k-points, 6 steps) on 16 vCPUs (Intel Xeon).", "r²SCAN+rVV10 single point with band energies, 2 runs (24 atoms, 60 k-points, spin-polarised): 2.5 min (bands at 51 k-points) and 3.1 min (bands at 114 k-points) on 16 vCPUs (Intel Xeon).", "Together these used 4.1 vCPU-hours."]}}